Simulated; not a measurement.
{"formula": "KTl2UI6", "space_group": "R3", "property": "a calculation that gave no result", "of": {"calculation": "the phonons' Boltzmann equation", "settings": {"functional": "r2SCAN+U", "temperature": 300, "grain": 100}}, "method": {"name": "the phonons' Boltzmann equation, for the crystal as relaxed in r²SCAN+U (U = 1 eV on uranium)", "program": "dft"}, "notes": ["The remaining notes are on the crystal's structure and ground state.", "The ground state's moments on uranium are the spins alone, without the orbital moments that spin–orbit coupling brings. The real moments on uranium, and their order, may be quite different, or they may vanish.", "In our tests on UO₂, CeO₂ and CeF₃, the gap in r²SCAN+U was about 1 to 3 eV too narrow (against the measured gaps in Chen and Kaltsoyannis, J. Phys. Chem. C 126, 11426, 2022; Lukens et al., Chemical Science, 2023; and Itoh et al., Journal of Luminescence, 2009).", "With spin–orbit coupling a gap in r²SCAN+U is usually too narrow, so it needn't be nearer the real one than the gap without.", "r²SCAN+U can choose the wrong magnetic order, or give one to a crystal that really has none."], "caution": "The crystal's structure or ground state is in some doubt; see the notes after the results.", "structure": {"cell": {"a": 8.7, "c": 22.428}, "sites": [["K", "3a", 0, 0, 0], ["Tl", "3a", 0, 0, 0.198], ["Tl", "3a", 0, 0, 0.7086], ["U", "3a", 0, 0, 0.5084], ["I", "9b", 0.0074, 0.7184, 0.5963], ["I", "9b", 0.0524, 0.3426, 0.0992]], "relaxed_in": "r²SCAN+U (U = 1 eV on uranium)", "starting_structure": "a calculated one from the Alexandria database"}, "ground_state": {"method": "r²SCAN+U", "program": "dft", "energy_above_hull_meV_per_atom": 28, "magnetic_order": "ferromagnetic", "kind_of_order_is_decided_in_this_method": false}, "notes_on_the_results": {"notes": ["The conductivity isn't settled, since in 1 of the first 2 pairs of displaced supercells the electrons settled with other magnetic moments than the crystal's at rest.", "The remaining notes are on the crystal's structure and ground state.", "The magnetic order is undecided, since the lowest states are too close to rank with confidence. The spins lie 8.7 Å or more apart and hardly couple, so they would be paramagnetic at all but the lowest temperatures.", "The gap depends on the order: in r²SCAN+U and on the same k-points, another state, with opposed spins and no net moment, has a gap that is 0.07 eV wider."]}, "run_times": {"this_calculation": ["Drawing of randomly displaced supercells: 1 s on 4 vCPUs (AMD EPYC).", "r²SCAN+U single point, 4 runs (spin-polarised): from 2.3 min (30 atoms, 4 k-points) to 71 min (50 atoms, 2 k-points) on 16 vCPUs, summing to 81 min.", "Together these used 22 vCPU-hours."]}}